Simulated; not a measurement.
{"formula": "CaY2Te2Se2", "space_group": "P2/m", "property": "electronic permittivity and Born charges", "method": {"name": "HSE06 perturbation theory, with the ions held, on the structure from r²SCAN+rVV10", "program": "dft", "known_error": "In our tests of HSE06 on 19 crystals without moments, the electronic permittivity was typically 2% from the measured one, and at worst 35% too low."}, "notes": ["The indices and the reflectance, at normal incidence, hold well below the gap and above the vibrations, and the polarisability is by Clausius and Mossotti's relation. A single permittivity is a mean over directions, and the single index and the reflectance follow from the mean electronic permittivity. The principal indices are listed lowest first, and the birefringence is their spread.", "Tensors have x along a and y in the plane of a and b, and a Born tensor is that of the atom at its site's listed position, with a row for each direction of the field. An element's sites are numbered in the structure's order.", "The structure's stability wasn't tested in HSE06.", "The values leave out spin–orbit coupling.", "The remaining notes are on the crystal's structure and ground state.", "The gap in r²SCAN+rVV10 is typically 20 to 30% too narrow, by our tests.", "With spin–orbit coupling a gap in r²SCAN+rVV10 is usually too narrow, so it needn't be nearer the real one than the gap without."], "caution": "Some of these results are doubtful; see the notes after them.", "structure": {"cell": {"a": 7.185, "b": 4.284, "c": 7.276, "beta": 102.63}, "sites": [["Ca", "1a", 0, 0, 0], ["Y", "1f", 0, 0.5, 0.5], ["Y", "1g", 0.5, 0, 0.5], ["Te", "2n", 0.2821, 0.5, 0.2316], ["Se", "2m", 0.2153, 0, 0.7095]], "relaxed_in": "r²SCAN+rVV10", "starting_structure": "a calculated one, made by putting other elements into a structure from the Materials Project or the Crystallography Open Database and relaxing it with the learned potential PET-OMat"}, "values": {"electronic_permittivity": 6.28, "refractive_index": 2.51, "principal_refractive_indices": [2.378, 2.562, 2.576], "birefringence": 0.198, "reflectance_below_the_gap": 0.185, "electronic_polarisability_Å3_per_formula_unit": 33.3, "electronic_permittivity_tensor": [[6.54, 0, 0.13], [0, 6.64, 0], [0.13, 0, 5.67]], "born_charges_e": [{"site": "Ca", "mean": 2.65, "tensor": [[2.17, 0, -0.08], [0, 2.24, 0], [0.22, 0, 3.53]]}, {"site": "Y1", "mean": 3.17, "tensor": [[3.33, 0, -0.06], [0, 4.18, 0], [-0.15, 0, 2.0]]}, {"site": "Y2", "mean": 3.8, "tensor": [[4.87, 0, 0.23], [0, 4.02, 0], [0.03, 0, 2.51]]}, {"site": "Te", "mean": -2.28, "tensor": [[-2.12, 0, -0.69], [0, -2.68, 0], [-0.69, 0, -2.04]]}, {"site": "Se", "mean": -2.53, "tensor": [[-3.07, 0, 0.65], [0, -2.53, 0], [0.64, 0, -1.98]]}]}, "ground_state": {"method": "r²SCAN+rVV10", "program": "dft", "energy_above_hull_meV_per_atom": 23, "magnetic_order": "none"}, "notes_on_the_results": {"notes": ["Those differ slightly, which adds to the error of any difference between the runs, and can by itself fail a check.", "The field's k-mesh was a little too coarse. So HSE06's response is corrected by two thirds of the change that r²SCAN shows from that mesh to a converged one, since HSE06's electronic permittivity changed by about that share in our tests. Uncorrected, the mean electronic permittivity is 6.12.", "Where the gap without exact exchange is narrow or closed, as it is here, HSE06's electronic permittivity can be far off."]}, "run_times": {"this_property": ["HSE06 single point (7 atoms, 36 k-points): 23 s on 16 vCPUs (Intel Xeon).", "HSE06 DFPT permittivity and Born charges with their ground state (7 atoms, 36 k-points): 10 min on 16 vCPUs (AMD EPYC).", "r²SCAN DFPT permittivity and Born charges with their ground state (7 atoms, 36 k-points): 41 s on 16 vCPUs (Intel Xeon).", "r²SCAN DFPT permittivity and Born charges with their ground state (7 atoms, 120 k-points, further k-points of its own for the field's response): 34 s on 16 vCPUs (AMD EPYC).", "Together these used 3.1 vCPU-hours."]}}